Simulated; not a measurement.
{"formula": "La8CoIrPd2", "space_group": "P2/m", "property": "Mössbauer parameters", "of": {"nucleus": "193Ir"}, "method": {"name": "r²SCAN", "program": "dft", "known_error": "These runs use's own PAW data, which differ from the ground state's."}, "notes": ["Spin–orbit coupling is left out, which can move the gradients at and beside Ir. In our tests it moved some heavy elements' by next to nothing, and Bi's in Bi₂Se₃ by over half.", "Where the asymmetry is near 1, the signs and Vzz's axis say little.", "The remaining notes are on the crystal's structure and ground state.", "r²SCAN puts the magnetic metals Cr, Fe and Co too low in energy beside many of their compounds, so one that has been made can seem unstable, most of all where that element is among its competing phases."], "values": {"sites": {"Ir": {"isomer_shift_mm_per_s": 3.38, "quadrupole_splitting_mm_per_s": -3.89, "Vzz_1e21_V_per_m2": -22.4, "asymmetry": 0.9, "Vzz_axis": "at 60° to its shortest bond (to La)"}}}, "structure": {"cell": {"a": 6.177, "b": 8.8, "c": 7.032, "beta": 94.89}, "sites": [["La", "2m", 0.3947, 0, 0.2383], ["La", "2n", 0.4037, 0.5, 0.2405], ["La", "4o", 0.1068, 0.2411, 0.7736], ["Co", "1a", 0, 0, 0], ["Ir", "1b", 0, 0.5, 0], ["Pd", "2l", 0.5, 0.2497, 0.5]], "relaxed_in": "r²SCAN", "starting_structure": "a calculated one from the Alexandria database"}, "ground_state": {"method": "r²SCAN", "program": "dft", "energy_above_hull_meV_per_atom": 80, "magnetic_order": "none"}, "notes_on_the_results": {"notes": ["The parameters are for atoms at rest. Velocities are for the γ ray of 73 keV. The splitting has the sign of eQVzz, for the ground level's tabulated quadrupole moment Q of +751 mb (Stone, IAEA, INDC(NDS)-0833, 2021).", "By Löwdin's projections in the DFT code, Ir's d orbitals hold 8.04 electrons, and dxy + dx²−y² − (dxz + dyz)/2 − dz² is −0.02, with z along the axis of Vzz. These counts move charge from anions to cations, so they compare only between sites with like neighbours, and to about 0.03 electron. A positive imbalance makes Vzz more positive, but uneven p orbitals, which aren't counted, often outweigh it.", "The isomer shift is against Ir metal, from the density at the nucleus by a straight line that is fitted to the measured shifts of 7 sites. So few sites make the known error itself unsure, and five of them are complex ions, which we calculated in salts of our own choice."]}, "run_times": {"this_property": ["r²SCAN single point with electric field gradients (12 atoms, 540 k-points): 53 s on 16 vCPUs (Intel Xeon).", "r²SCAN single point with electric field gradients on a coarser k-mesh as a check (12 atoms, 224 k-points): 2.5 min on 4 vCPUs (Intel Xeon).", "r²SCAN single point (12 atoms, 224 k-points): 55 s on 16 vCPUs (Intel Xeon).", "Together these used 39 vCPU-minutes."]}}